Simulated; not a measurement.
{"formula": "K2Li2NpS4", "space_group": "C2/m", "property": "refractive index and optical absorption", "method": {"name": "r²SCAN by independent particles, moved to HSE06's gap, without excitons, local fields, phonons or spin–orbit coupling", "program": "dft", "known_error": "We have no test on magnets, and in our tests on 54 other crystals with direct gaps over 1.2 eV, it missed the refractive index measured below the gap by 3% on average."}, "notes": ["Spin–orbit coupling, which is left out, splits a partly filled f shell, and may change the gap and this spectrum markedly.", "The onsets share the error of HSE06's gap. We have no test on such magnets, and in our tests on four magnetic dioxides of actinides HSE06 missed the measured gap by 0.3 eV on average.", "Coordinates of k are in the reciprocal axes of the conventional cell.", "The remaining notes are on the crystal's structure and ground state.", "A partly filled 5f shell has several states in r²SCAN, and a calculation can end in one that is up to 0.1 eV per atom above the lowest, with another gap and another ranking of the magnetic orders.", "The ground state's moments on neptunium are the spins alone, without the orbital moments that spin–orbit coupling brings. The real moments on neptunium, and their order, may be quite different, or they may vanish.", "r²SCAN puts the filled 5f levels of neptunium too high and the empty ones too low, so the real gap may be much wider than r²SCAN's.", "With spin–orbit coupling a gap in r²SCAN is usually too narrow, so it needn't be nearer the real one than the gap without.", "r²SCAN can choose the wrong magnetic order, or give one to a crystal that really has none."], "caution": "Some of these results are doubtful; see the notes after them.", "values": {"refractive_index_at_long_wavelengths": 2.06, "electronic_permittivity": 4.24, "refractive_index_at_589_nm": 2.16, "refractive_index_at_589_nm_by_polarisation": {"at 7° from c": 2.03, "nearly perpendicular to the bc plane": 2.16, "along b": 2.26}, "birefringence_at_long_wavelengths": 0.16, "birefringence_at_589_nm": 0.229, "abbe_number": null, "onset_of_direct_absorption_at_1_per_μm_eV": 2.86, "onset_above_band_gap_eV": 0.27, "onset_of_direct_absorption_at_10_per_μm_eV": 3.12, "direct_absorption_at_589_nm_per_μm": 0, "efficiency_of_an_ideal_solar_cell_0.5_μm_thick_by_direct_absorption_percent": 5.7}, "structure": {"cell": {"a": 14.792, "b": 4.067, "c": 7.443, "beta": 110.58}, "sites": [["K", "4i", 0.1384, 0, 0.5621], ["Li", "4i", 0.3168, 0, 0.0117], ["Np", "2a", 0, 0, 0], ["S", "4i", 0.1948, 0, 0.168], ["S", "4i", 0.4813, 0, 0.2304]], "relaxed_in": "r²SCAN", "starting_structure": "a calculated one from the Alexandria database"}, "ground_state": {"method": "r²SCAN", "program": "dft", "energy_above_hull_meV_per_atom": 18, "magnetic_order": "ferromagnetic", "kind_of_order_is_decided_in_this_method": false}, "notes_on_the_results": {"notes": ["Every transition is moved up by 1.70 eV, which makes the least direct gap 2.66 eV, as in HSE06. The band gap in HSE06 is 2.59 eV, and without phonons nothing is absorbed between the two.", "The transition across r²SCAN's least direct gap, at a point near k = (0, 0.27, 0), is forbidden or nearly so: its Kane energy 2|p|²/m is under 0.01 eV. The first transition at that point whose mean Kane energy is 1 eV or more lies 2.86 eV higher.", "Some polarisation reaches 1 per μm at 2.82 eV, and at 3.07 eV all of them do, a spread of 0.25 eV. The first polarisation lies at 6° from a and the last at 34° from a, 40° apart. In between, the strongest absorption falls back to 1.3 per μm, at 3.04 eV.", "Up to 10 eV, the mean ε₂, smoothed by 0.1 eV, has 6 peaks, of which the lowest in energy and the most prominent are 1.6 at 3.3 eV, 3.6 at 6.0 eV, 4.6 at 7.0 eV and 5.6 at 9.0 eV.", "The mean index rises by 0.0980 from 656 to 486 nm, for an Abbe number of 11.8, which doesn't count, since the crystal absorbs at or near those wavelengths.", "Sunlight (AM1.5G) offers 5.1 mA/cm² above the band gap of 2.59 eV, of which a film 500 nm thick on a mirror, with no reflection at its front, absorbs 2.7 by direct transitions. With only the radiative loss of a perfect absorber with that gap, a film's efficiency would be 5.7%. That is as uncertain as the absorption near the edge.", "The shift exceeds the gap that it corrects, so the strength of the absorption near the edge is uncertain. Where that absorption is strong, the index is uncertain too, even at long wavelengths. In a magnet one shift for all transitions is crude, and those within an ion's own shell, which colour many such crystals, are missing. With Np, spin–orbit coupling could lower the edge by anything from almost nothing to about 1.2 eV, and no value from this spectrum is corrected for that. If p, d or f levels of Np form a band edge, spin–orbit coupling mixes them, which can brighten a weak or forbidden transition, though not one that parity forbids, and can shrink the spread between polarisations. r²SCAN misplaces the f levels of Np, so the transitions from or to them are unreliable.", "The remaining notes are on the crystal's structure and ground state.", "The magnetic order is undecided, since the lowest states are too close to rank with confidence."]}, "run_times": {"this_property": ["HSE06 single point with band energies, 2 runs (9 atoms, 36 k-points, bands at 6 k-points, spin-polarised): 2.3 to 3.2 min each on 16 vCPUs.", "PBEsol+U single point, 2 runs (9 atoms, 12 k-points, spin-polarised): 3 to 5 s each on 4 vCPUs (AMD EPYC).", "PBEsol+U search for the lowest filling of the orbitals (9 atoms, 12 k-points, spin-polarised, light settings): 22 s on 4 vCPUs (AMD EPYC).", "r²SCAN single point with independent-particle optics, 2 runs (9 atoms, 240 k-points, spin-polarised): 40 s (1 k-point for the optics, 26 empty bands) and 5.3 min (52 empty bands, k·p interpolation between the k-points) on 16 vCPUs (Intel Xeon).", "Together these used 3.1 vCPU-hours."]}}